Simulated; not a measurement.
{"material": "amorphous Si₉₁N₉ at 2.351 g/cm³", "nominal_atomic_percent": {"N": 9.0, "Si": 91.0}, "how_its_cells_were_made": "Learned potentials (NEPs) cooled 6 melts of about 100 atoms (starting temperature 2500 to 2900 K) at 4.5 to 320 K/ps, at the stated density. Of several coolings of each, the amorphous one of lowest energy was annealed by the learned potential PET-MAD. The amorphous ones were 5 from NEP89 and 1 from the NEP fitted to PBEsol. VASP, in r²SCAN+rVV10 without spin, then relaxed each glass's atoms at 0 K. Springs hindered gas molecules from forming while it was hot. The density is an input. So fast a quench leaves far more dangling bonds than a real film has, and the composition may really crystallise or unmix.", "cell": "Number 1 of 6. One cell's values scatter about the glass's.", "atoms_in_the_cell": {"N": 10, "Si": 94}, "structure": {"method": "A learned potential's quench, last relaxed in r²SCAN+rVV10 by our DFT code.", "cubic_cell_side_angstrom": 12.522, "positions_angstrom": {"N": [[2.51, 1.74, 1.51], [11.09, 11.17, 2.93], [11.92, 10.96, 0.36], [0.48, 11.46, 10.45], [4.0, 12.01, 2.41], [0.36, 5.86, 0.43], [0.23, 1.12, 12.49], [1.41, 12.06, 3.14], [2.14, 11.7, 0.34], [3.86, 7.89, 7.16]], "Si": [[1.3, 12.13, 9.03], [8.8, 7.89, 8.82], [1.59, 10.25, 7.68], [5.72, 0.38, 12.22], [8.3, 4.17, 4.23], [5.76, 4.67, 6.63], [7.42, 2.29, 3.15], [8.55, 10.71, 0.91], [3.54, 6.49, 3.55], [3.32, 0.58, 9.49], [2.1, 4.6, 3.28], [2.68, 4.33, 6.67], [2.9, 2.48, 10.74], [5.04, 2.7, 11.7], [0.38, 8.45, 3.2], [6.93, 9.4, 4.68], [0.78, 1.44, 5.72], [10.91, 7.38, 4.18], [11.67, 9.29, 12.32], [12.43, 5.31, 11.27], [0.57, 6.84, 8.02], [5.54, 6.17, 4.81], [5.07, 11.27, 1.3], [11.45, 5.16, 7.75], [9.36, 9.13, 5.14], [2.28, 12.42, 4.69], [11.36, 3.24, 2.15], [2.46, 0.01, 1.84], [10.03, 11.3, 4.3], [4.9, 11.33, 6.82], [6.39, 11.65, 5.04], [7.89, 12.23, 11.71], [11.15, 1.38, 0.7], [5.12, 2.3, 3.79], [0.62, 7.61, 0.81], [6.75, 4.88, 0.99], [8.58, 2.35, 7.57], [4.49, 2.86, 6.03], [1.49, 2.35, 0.18], [5.09, 4.81, 8.88], [9.88, 2.47, 9.62], [0.59, 11.97, 12.11], [2.85, 10.39, 5.73], [9.85, 11.22, 8.83], [9.79, 1.51, 5.8], [3.43, 8.99, 8.53], [7.3, 6.09, 3.04], [5.42, 6.77, 10.08], [3.26, 7.6, 10.42], [12.22, 8.99, 8.12], [4.51, 4.43, 0.77], [6.79, 1.31, 8.6], [9.27, 1.65, 11.79], [8.27, 0.4, 4.39], [5.65, 10.37, 8.87], [5.49, 7.96, 6.35], [2.82, 4.18, 9.06], [6.91, 6.65, 11.89], [11.56, 5.14, 5.39], [8.03, 4.42, 6.58], [8.98, 7.46, 11.18], [0.3, 1.5, 8.06], [0.99, 3.83, 5.18], [2.5, 6.84, 6.57], [2.77, 8.25, 0.07], [1.64, 6.03, 9.88], [7.65, 11.75, 9.44], [9.48, 6.87, 2.33], [10.94, 0.28, 7.5], [4.55, 11.51, 10.65], [3.47, 3.0, 2.31], [4.14, 6.78, 1.3], [4.65, 1.03, 7.59], [6.51, 8.19, 8.51], [12.04, 3.39, 9.34], [6.74, 9.85, 2.26], [9.85, 4.78, 1.21], [11.75, 10.21, 10.11], [11.88, 11.97, 5.57], [4.5, 0.11, 3.95], [10.45, 3.37, 4.35], [10.09, 5.44, 11.48], [3.36, 10.51, 12.41], [0.18, 10.87, 3.53], [9.18, 5.69, 8.16], [0.73, 4.41, 1.37], [8.62, 4.36, 10.02], [10.68, 11.67, 1.36], [2.26, 8.17, 4.61], [10.0, 9.35, 7.43], [6.28, 7.7, 1.36], [9.58, 8.63, 0.56], [8.17, 3.06, 0.95], [6.49, 3.27, 9.96]]}}, "density": {"method": "It's an input.", "g_per_cm3": 2.35}, "pressure": {"method": "The static pressure at that density, in r²SCAN+rVV10 by our DFT code.", "known_error": "It was within 1.5 GPa of VASP's in 19 films. It depends on the quench, and isn't a prediction of a deposited film's stress.", "gpa": -1.2}, "thermal_conductivity": {"method": "Calculated by the harmonic theory of Allen and Feldman, in r²SCAN+rVV10 without spin, by our plane-wave PAW DFT code. That relaxed the cell's atoms again at its volume, to 0.003 eV/Å, and found its force constants by perturbation theory, at 500 eV and the k-point (¼, ¼, ¼). They were interpolated to 4×4×4 wavevectors. The long-ranged forces of the Born charges are left out in this cell, where the filled and empty levels at that k-point, which may be a defect's, lie within 0.5 eV, and the levels there are smeared by 0.05 eV. A mode's diffusivity sums its couplings to the others by the heat flux, and we gave that sum's delta function a Gaussian's standard deviation of 1.1 meV, which is four spacings of the lower half of the modes. The modes have Bose–Einstein statistics, and the structure is frozen at every temperature. Anharmonicity, the long free paths of sound waves, any electrons' heat and a film's interfaces are left out.", "known_error": "It failed its check, and can read far too low. For 17 films of silicon nitride, silicon and carbon at room temperature, it gave a median 0.7 of the measured value, and 0.4 to 1.0 for eight in ten. It told them apart no better than one constant does. Hydrogenated silicon came out at a third of the measured value, and a bulk diamond-like carbon at under a tenth. Three carbon films read 0.8 to 1.5 at room temperature, and 0.4 to 0.9 at 100 K.", "cautions": ["Some of these results are doubtful; see the notes after them."], "at_300_k_w_per_m_k": 0.769, "along_x_y_and_z_at_300_k_w_per_m_k": [0.771, 0.716, 0.819], "by_temperature_w_per_m_k": {"100 K": 0.464, "150 K": 0.609, "200 K": 0.691, "250 K": 0.739, "300 K": 0.769, "400 K": 0.802, "500 K": 0.818, "600 K": 0.828}, "notes_on_the_results": {"cautions": ["In this cell, halving or doubling the Gaussian changes the value at 300 K by 12%.", "In this cell, halving or doubling the Gaussian changes the value at 100 K by 20%."]}}, "run_times": ["r²SCAN+rVV10 relaxation, perturbation theory and Allen–Feldman sums in our DFT code (104 atoms): 1,584 s on 16 vCPUs (AMD EPYC)."]}